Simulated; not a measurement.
{"formula": "BaCuZn2F8", "space_group": "P-1", "property": "relaxed structure and formation energy", "method": {"name": "r²SCAN+U (U = 3 eV on Cu)", "program": "dft", "known_error": "On oxides, oxysalts and halides of mono- and divalent Cu in our tests, each left out of the fit of its elements' energies, it missed measured formation enthalpies by 0.02 eV per atom on average. Its competing phases and elements may have used any of our builds. Put on one zero, their energies agreed within 0.13 meV per atom in nine of ten, but about one magnetic run in fifty ended in another state."}, "notes": ["A learned potential took the relaxation's first steps, and DFT finished it. No distortion of lower symmetry was looked for, except any that an order of spins or orbitals brings, so the crystal may be unstable against one.", "The hull is built from a list of measured and predicted phases of these elements, in the same method. Most of those were relaxed by a learned potential and then loosely by DFT, which in a few left the potential's cell as it was.", "The energies of the metals with a U, and of O₂, F₂ and Cl₂, each have a shift that is fitted to measured formation enthalpies.", "A label such as F1 counts that element's sites, in the structure's order.", "The formation energy is relative to bcc Ba, Cu's fitted energy, hcp Zn and F₂'s fitted energy.", "Our list of phases has no other structure of this formula, so none was compared.", "In our tests on five chlorides and bromides, the gap in r²SCAN with a U was up to 1.5 eV too narrow. We have tested no fluoride, whose gap may be several eV too narrow.", "r²SCAN+U can choose the wrong magnetic order, or give one to a crystal that really has none."], "caution": "Some of these results are doubtful; see the notes after them.", "values": {"formation_energy_eV_per_atom": -2.747, "energy_above_hull_meV_per_atom": 99, "band_gap_eV": 2.88, "gap_is_direct": false, "least_direct_gap_eV": 2.89, "density_g_per_cm3": 4.63, "volume_Å3_per_atom": 14.46, "magnetic_order": "ferromagnetic", "kind_of_order_is_decided_in_this_method": false, "net_moment_μB_per_formula_unit": 1.0, "dimensions_of_bonding": 3, "is_polar": false, "nearest_neighbours_Å": {"Cu–F": 1.9, "Zn–F": 1.91, "Ba–F": 2.61}, "neighbours": {"Ba": "8 F at 2.61 to 2.81 Å", "Cu": "6 F (2 at 1.90, 2 at 2.03 and 2 at 2.24 Å) [CuF₆ octahedron, uneven bonds, angles 80 to 100°]", "Zn": "5 F at 1.91 to 2.05 Å [distorted ZnF₅ square pyramid]", "F1 and F2": "1 Cu at 1.90 to 2.03 Å, 1 Zn at 1.96 to 2.05 Å (Cu–F–Zn 121 to 129°) and 1 Ba at 2.67 to 2.68 Å", "F3": "2 Zn at 1.97 and 2.02 Å (92° apart) and 1 Cu at 2.24 Å", "F4": "1 Zn at 1.91 Å and 2 Ba at 2.61 and 2.81 Å"}, "shortest_distances_of_other_pairs_Å": {"Zn–Zn": 2.87, "Cu–Zn": 3.48, "Ba–Cu": 3.8, "Ba–Zn": 3.82}, "lowest_mixture_of_other_formulas": [{"formula": "Ba2Zn7F18", "space_group": "P-1", "share_of_atoms": 0.643, "formation_energy_eV_per_atom": -2.982, "structure_is_from": "the Materials Project"}, {"formula": "Ba2Cu5F14", "space_group": "C2/c", "share_of_atoms": 0.281, "formation_energy_eV_per_atom": -2.567, "structure_is_from": "the Materials Project"}, {"formula": "Ba6Cu11F34", "space_group": "P-1", "share_of_atoms": 0.076, "formation_energy_eV_per_atom": -2.725, "structure_is_from": "the Materials Project"}], "energy_above_that_mixture_meV_per_atom": 99}, "structure": {"cell": {"a": 4.571, "b": 5.036, "c": 7.61, "alpha": 85.36, "beta": 91.04, "gamma": 83.92}, "sites": [["Ba", "1a", 0, 0, 0], ["Cu", "1b", 0, 0, 0.5], ["Zn", "2i", 0.4667, 0.4555, 0.687], ["F", "2i", 0.1356, 0.7735, 0.3242], ["F", "2i", 0.1626, 0.7546, 0.7126], ["F", "2i", 0.349, 0.2807, 0.4785], ["F", "2i", 0.4406, 0.2719, 0.9152]], "relaxed_in": "r²SCAN+U (U = 3 eV on Cu)", "before_relaxation": {"source": "a calculated one from the Alexandria database", "space_group": "P-1", "cell": {"a": 4.727, "b": 5.24, "c": 7.626, "alpha": 84.22, "beta": 89.65, "gamma": 82.31}, "sites": [["Ba", "1a", 0, 0, 0], ["Cu", "1b", 0, 0, 0.5], ["Zn", "2i", 0.4624, 0.4565, 0.6881], ["F", "2i", 0.1439, 0.7818, 0.322], ["F", "2i", 0.1534, 0.7585, 0.7096], ["F", "2i", 0.3496, 0.2928, 0.4783], ["F", "2i", 0.4246, 0.2759, 0.92]]}}, "notes_on_the_results": {"notes": ["Another state ties with parallel spins, which are shown by convention.", "The lowest orders that were compared lie within 1 meV per magnetic atom of each other, so in this method the crystal would order only below about 10 K, if at all, unless other pairs of spins couple more strongly.", "Through its 8 F, Ba shares edges with 2 Ba, 2 Cu and 2 Zn, and corners with 4 Zn. Through its 6 F, Cu shares edges with 2 Ba, and corners with 8 Zn. Through its 5 F, Zn shares edges with 1 Ba and 1 Zn, and corners with 2 Ba and 4 Cu.", "The magnetic order is undecided, since the lowest states are too close to rank with confidence.", "The gap depends on the order: in r²SCAN+U and on the same k-points, another state, with opposed spins and no net moment, has a gap that is 0.06 eV wider.", "Occupations of the d shells' natural orbitals, out of 1 for each spin, with U = 3 eV on Cu: Cu, majority 1.00 × 2, 0.99 × 3 and minority 1.00 × 3, 0.99, 0.19.", "The electrons with a U may settle in several states, and this is the lowest that a search found in this cell.", "The band gap is indirect, from a point near k = (0.1, 0.29, −0.2) to the zone-boundary point k = (0, 0.5, 0). Both edges of the gap belong to the minority spin. The least direct gap within one spin lies at the zone-boundary point k = (0, 0.5, 0). Here k is in the reciprocal axes of the conventional cell."]}, "run_times": {"relaxation_and_ground_state": ["The learned potential PET-MAD, first guess at the structure, which DFT may not use (12 atoms): 15 s on 4 vCPUs (AMD EPYC).", "r²SCAN+U single point, 7 runs (12 atoms): from 7 s (60 k-points, light settings) to 19 s (60 k-points, spin-polarised) on 4 vCPUs (AMD EPYC), summing to 88 s.", "r²SCAN+U single point, 10 runs (spin-polarised): from 11 s (24 atoms, 30 k-points, light settings) to 43 s (24 atoms, 128 k-points) on 16 vCPUs (AMD EPYC), summing to 2.9 min.", "r²SCAN+U search for the lowest filling of the orbitals, 2 runs (12 atoms, 18 k-points, spin-polarised, light settings): 13 to 14 s each on 4 vCPUs (AMD EPYC).", "r²SCAN+U relaxation (12 atoms, 60 k-points, spin-polarised, 8 steps): 21 s on 16 vCPUs (AMD EPYC).", "r²SCAN+U single point with band energies, 3 runs (12 atoms, 256 k-points, spin-polarised): from 24 s (bands at 15 k-points) to 29 s (bands at 23 k-points) on 16 vCPUs (AMD EPYC), summing to 79 s.", "Together these used 81 vCPU-minutes."]}}